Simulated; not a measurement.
{"series": "Core levels of the products of the adsorption of HF on the close-packed faces of bare metals", "what_changes": "the metal", "about": "These values are gathered from the members' own records, and the series may have further members that aren't given here. A pair of members is compared in the methods that have both. The methods disagree on it if two put it in opposite orders, each by more than any stated margin, and it's otherwise too close to tell if one is within that margin. Signs are counted likewise. A percentage is null where the mean size is within the margin. Agreement between methods doesn't show that they're right.", "quantities": [{"quantity": "F 1s binding energy from the Fermi level, in eV", "methods_and_checks": ["Plane-wave PAW DFT in VASP 6.6.1, as the difference of total energies with and without a core hole, corrected on a surface for the hole's periodic images. Each functional takes the same structure, which r²SCAN+rVV10 in our DFT code relaxed, mostly from a learned potential's proposal. Each element's binding energies are tied to one measured line, so the functionals' agreement on their size shows little, and it's their changes between members that test them. The runs have a frozen core, and on our test molecules r²SCAN's 2p shifts of Al, Si, P and S were on average 6 to 7% larger than all-electron PySCF's, by up to 0.6 eV, and some metals' were off by as large a share or more. A small shift whose initial- and final-state parts nearly cancel can be off by a larger one. A member with unlike atoms of an element gives the sort that its note names. Unless the quantity names an element, that atom can be of another element from one member to the next, as the one that binds comes first. Outside metals each face has its own zero, its vacuum level, so a change of binding energy between faces includes that of their potentials, and spectra wouldn't show it as it stands. Members can differ in their site and coverage, and their own records have the known errors."], "members": [{"member": "bare Mo(110)", "note": "1s of F, bonded to 3 Mo of the surface; its sort is unchecked against measurements", "r²SCAN": 684.64, "RPBE": 684.58, "PBEsol": 684.71}, {"member": "bare Ta(110)", "note": "1s of F, bonded to 3 Ta of the surface; its sort is unchecked against measurements", "r²SCAN": 685.34, "RPBE": 685.28, "PBEsol": 685.39}, {"member": "bare W(110)", "note": "1s of F, bonded to 3 W of the surface; its sort is unchecked against measurements", "r²SCAN": 684.83, "RPBE": 684.8, "PBEsol": 684.92}], "agreement": {"margin": 0.1, "all methods": {"on_each_member's_sign": {"agree": 3, "disagree": 0}, "on_each_pair's_order": {"agree": 3, "disagree": 0}}, "RPBE against r²SCAN": {"on_each_member's_sign": {"agree": 3, "disagree": 0}, "on_each_pair's_order": {"agree": 3, "disagree": 0}, "mean_difference": -0.05, "mean_absolute_difference_as_percent_of_the_mean_size": 0.0, "mean_absolute_difference_in_changes_between_members_as_percent_of_their_mean_size": 4.3}, "PBEsol against r²SCAN": {"on_each_member's_sign": {"agree": 3, "disagree": 0}, "on_each_pair's_order": {"agree": 3, "disagree": 0}, "mean_difference": 0.07, "mean_absolute_difference_as_percent_of_the_mean_size": 0.0, "mean_absolute_difference_in_changes_between_members_as_percent_of_their_mean_size": 5.7}}}, {"quantity": "shift from free HF's F bonded to H, in eV", "methods_and_checks": ["Plane-wave PAW DFT in VASP 6.6.1, as the difference of total energies with and without a core hole, corrected on a surface for the hole's periodic images. Each functional takes the same structure, which r²SCAN+rVV10 in our DFT code relaxed, mostly from a learned potential's proposal. Each element's binding energies are tied to one measured line, so the functionals' agreement on their size shows little, and it's their changes between members that test them. The runs have a frozen core, and on our test molecules r²SCAN's 2p shifts of Al, Si, P and S were on average 6 to 7% larger than all-electron PySCF's, by up to 0.6 eV, and some metals' were off by as large a share or more. A small shift whose initial- and final-state parts nearly cancel can be off by a larger one. A member with unlike atoms of an element gives the sort that its note names. Unless the quantity names an element, that atom can be of another element from one member to the next, as the one that binds comes first. Outside metals each face has its own zero, its vacuum level, so a change of binding energy between faces includes that of their potentials, and spectra wouldn't show it as it stands. Members can differ in their site and coverage, and their own records have the known errors."], "members": [{"member": "bare Mo(110)", "note": "1s of F, bonded to 3 Mo of the surface; counted from free HF's F bonded to H; its sort is unchecked against measurements", "r²SCAN": -5.04, "RPBE": -5.28, "PBEsol": -4.86}, {"member": "bare Ta(110)", "note": "1s of F, bonded to 3 Ta of the surface; counted from free HF's F bonded to H; its sort is unchecked against measurements", "r²SCAN": -4.08, "RPBE": -4.37, "PBEsol": -4.03}, {"member": "bare W(110)", "note": "1s of F, bonded to 3 W of the surface; counted from free HF's F bonded to H; its sort is unchecked against measurements", "r²SCAN": -4.56, "RPBE": -4.83, "PBEsol": -4.47}], "agreement": {"margin": 0.1, "all methods": {"on_each_member's_sign": {"agree": 3, "disagree": 0}, "on_each_pair's_order": {"agree": 3, "disagree": 0}}, "RPBE against r²SCAN": {"on_each_member's_sign": {"agree": 3, "disagree": 0}, "on_each_pair's_order": {"agree": 3, "disagree": 0}, "mean_difference": -0.267, "mean_absolute_difference_as_percent_of_the_mean_size": 5.8, "mean_absolute_difference_in_changes_between_members_as_percent_of_their_mean_size": 5.2}, "PBEsol against r²SCAN": {"on_each_member's_sign": {"agree": 3, "disagree": 0}, "on_each_pair's_order": {"agree": 3, "disagree": 0}, "mean_difference": 0.107, "mean_absolute_difference_as_percent_of_the_mean_size": 2.3, "mean_absolute_difference_in_changes_between_members_as_percent_of_their_mean_size": 13.5}}}, {"quantity": "shift from the substrate's own line, of a surface atom that the species has changed, in eV", "methods_and_checks": ["Plane-wave PAW DFT in VASP 6.6.1, as the difference of total energies with and without a core hole, corrected on a surface for the hole's periodic images. Each functional takes the same structure, which r²SCAN+rVV10 in our DFT code relaxed, mostly from a learned potential's proposal. Each element's binding energies are tied to one measured line, so the functionals' agreement on their size shows little, and it's their changes between members that test them. The runs have a frozen core, and on our test molecules r²SCAN's 2p shifts of Al, Si, P and S were on average 6 to 7% larger than all-electron PySCF's, by up to 0.6 eV, and some metals' were off by as large a share or more. A small shift whose initial- and final-state parts nearly cancel can be off by a larger one. A member with unlike atoms of an element gives the sort that its note names. Unless the quantity names an element, that atom can be of another element from one member to the next, as the one that binds comes first. Outside metals each face has its own zero, its vacuum level, so a change of binding energy between faces includes that of their potentials, and spectra wouldn't show it as it stands. Members can differ in their site and coverage, and their own records have the known errors."], "members": [{"member": "bare Mo(110)", "note": "3d5/2 of surface Mo bonded to H and 10 Mo, and to F of the species; its sort is unchecked against measurements", "r²SCAN": 0.04, "RPBE": 0.01, "PBEsol": 0.01}, {"member": "bare Ta(110)", "note": "4f7/2 of surface Ta bonded to H and 10 Ta, and to F of the species; its sort is unchecked against measurements", "r²SCAN": 0.66, "RPBE": 0.62, "PBEsol": 0.62}, {"member": "bare W(110)", "note": "4f7/2 of surface W bonded to 10 W, and to F of the species; its sort is unchecked against measurements", "r²SCAN": -0.05, "RPBE": -0.05, "PBEsol": -0.04}], "agreement": {"margin": 0.1, "all methods": {"on_each_member's_sign": {"agree": 1, "disagree": 0, "too_close_to_tell": 2}, "on_each_pair's_order": {"agree": 2, "disagree": 0, "too_close_to_tell": 1}}, "RPBE against r²SCAN": {"on_each_member's_sign": {"agree": 1, "disagree": 0, "too_close_to_tell": 2}, "on_each_pair's_order": {"agree": 2, "disagree": 0, "too_close_to_tell": 1}, "mean_difference": -0.0233, "mean_absolute_difference_as_percent_of_the_mean_size": 9.3, "mean_absolute_difference_in_changes_between_members_as_percent_of_their_mean_size": 5.6}, "PBEsol against r²SCAN": {"on_each_member's_sign": {"agree": 1, "disagree": 0, "too_close_to_tell": 2}, "on_each_pair's_order": {"agree": 2, "disagree": 0, "too_close_to_tell": 1}, "mean_difference": -0.02, "mean_absolute_difference_as_percent_of_the_mean_size": 10.7, "mean_absolute_difference_in_changes_between_members_as_percent_of_their_mean_size": 7.0}}}]}